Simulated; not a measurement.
{"what": "The passage of one In atom through monolayer h-BN with no defect, at 6% biaxial tension.", "series": ["Metals through monolayer h-BN with no defect, at 6% biaxial tension (the metal changes)", "In through monolayer h-BN with no defect, under biaxial tension (the strain changes)"], "method": "Plane-wave PAW DFT in our DFT code, with a smooth cutoff about 510 eV, Gaussian smearing of 0.01 eV, a dipole correction and a search for lower electronic states at each minimum and top. Structures, and every value that names no other method, are from r²SCAN+rVV10 on Γ alone, at its own lattice constant. The values of HSE06+rVV10, rev-vdW-DF2, RPBE are single points at those structures, and not their own minima or saddles. HSE06's rVV10 has our DFT code's own fitted damping. RPBE has no dispersion. VASP 6.6.1 repeated r²SCAN+rVV10's single points with its own PAW datasets, at 600 eV. The periodic cell is neutral, with one guest, and the sheet free-standing, with no substrate, metal film or field. Energies are static, with no zero-point or thermal terms, and with collinear spin and no spin–orbit coupling.", "search": "The learned potential PET-MAD-S 1.6 proposed the structures: it dropped the atom on up to ten spots of each face (or of one, where they're alike) and put it at 16 random places in the sheet, all within 2.3 Å of the cell's middle, and relaxed 5 ways through, of which 2 had their minima relaxed in DFT. The minima and tops given here were then relaxed in r²SCAN+rVV10, with every atom free and the cell fixed, the tops by a climbing elastic band. The atom was also dropped on any of the usual sites that those lacked in r²SCAN+rVV10 itself. The path is the lowest over all those hops, which may be joined through copies by symmetry. Hops that looked far lower than the highest weren't climbed. No path was tried on which the atom stays behind in place of one of the sheet's, so a lower route may exist.", "lab_check": "The barriers are unchecked, as we found no measured one for a metal's passage through a known opening. Against related measurements, mostly on supported sheets or bulk crystals, r²SCAN+rVV10 missed two of our marks. Taking a top under the free atom's energy plus 0.3 eV as passable, it gave 4 of 5 reported outcomes (3 of them inferred with DFT's help), but not the only one that was blocked, Au at bilayer silica. For K on graphene it gave a binding 46% (0.46 eV) stronger, and a height just over 7% lower, than those on graphite, against marks of 25% and 7%. It met our marks on 6 bond lengths in graphene's holes (1.2% off on average; 4 are EXAFS fits of N-doped carbon powders) and on adatoms' sites and magnetism (5 of 6 right, but not Co's site).", "known_errors": "The search can miss a lower path or minimum. A second one, with other random starts and twice the effort, moved 5 of 58 random cases' barriers by over 0.1 eV: one down by 0.4 eV (53%), and four up by 8 to 14%. Another learned potential led DFT to a barrier over 0.1 eV lower in 2 of 27 (by 4 to 5%), and to such a deeper minimum in 1 of 28 (by 7% of its binding). Cells about twice as large moved 10 barriers by 0.05 eV on average (1.5% of their mean, but 45% of the smallest), and their binding energies by up to 7%, though the cases that depend most on the k-mesh weren't among them. In 4 cases VASP, on the same structures, differed by up to 0.02 eV in the barrier (at most 8%) and up to 0.13 eV in the binding energy (29% of that one).", "definitions": "A minimum counts if the guest has pulled none of the sheet's atoms from its place, or else only where no other was found. A landing is the lowest such one that an atom dropped from that side relaxed into, which can lie within the sheet, or at which the proposed paths stopped at over 0.5 Å from the middle on that side, if the way from there has the same top. A barrier is the path's top over that landing, so it leaves out the energy to get away again afterwards. The binding energy is the free atom's and the empty sheet's, less that of the deepest minimum that counts, which needn't lie on the path. A height is over the sheet's middle plane, as that lies about the atom. The solid metal is tetragonal In.", "empty_sheet": {"cell": "B36N36", "unstrained_lattice_constant_A": 2.499, "faces_are_alike": true, "widest_straight_channel_radius_to_the_nuclei_A": 1.53, "buckling_A": 0.0, "cell_moment_muB": {"r²SCAN+rVV10": 0.0, "HSE06+rVV10": 0.0, "rev-vdW-DF2": 0.0, "RPBE": 0.0, "r²SCAN+rVV10 in VASP": 0.0}, "highest_filled_and_lowest_empty_level_from_the_upper_vacuum_eV": {"r²SCAN+rVV10": [-6.24, -1.36], "HSE06+rVV10": [-6.78, -1.17]}}, "free_atom_moment_muB": {"r²SCAN+rVV10": 1.0, "HSE06+rVV10": 1.0, "rev-vdW-DF2": 1.0, "RPBE": 1.0, "r²SCAN+rVV10 in VASP": 1.0}, "energies": {"barrier_from_above_eV": {"r²SCAN+rVV10": 6.39, "HSE06+rVV10": 6.37, "rev-vdW-DF2": 6.76, "RPBE": 6.99, "r²SCAN+rVV10 in VASP": 6.36}, "binding_energy_eV": {"r²SCAN+rVV10": 0.38, "HSE06+rVV10": 0.36, "rev-vdW-DF2": 0.36, "RPBE": -0.07, "r²SCAN+rVV10 in VASP": 0.38}, "top_over_the_free_atom_eV": {"r²SCAN+rVV10": 6.01, "HSE06+rVV10": 6.01, "rev-vdW-DF2": 6.4, "RPBE": 7.06, "r²SCAN+rVV10 in VASP": 5.98}, "deepest_minimum_over_the_solid_metal_eV": {"r²SCAN+rVV10": 2.26}, "top_over_the_solid_metal_eV": {"r²SCAN+rVV10": 8.65}}, "agreement": {"barrier_from_above": "The 4 functionals span 0.62 eV (10% of r²SCAN+rVV10's value), and agree on the sign.", "binding_energy": "The 4 functionals span 0.45 eV (118% of r²SCAN+rVV10's value), and differ in sign.", "top_over_the_free_atom": "The 4 functionals span 1.05 eV (17% of r²SCAN+rVV10's value), and agree on the sign."}, "rates": {"about": "log₁₀ of the passages a second of an atom at the upper landing, by Arrhenius's law with an assumed, and not calculated, attempt frequency of 10¹³ per second. It leaves out getting away on the far side, and the atom's leaving by easier ways.", "at_100_C": {"r²SCAN+rVV10": -73.3, "HSE06+rVV10": -73.0, "rev-vdW-DF2": -78.3, "RPBE": -81.4, "spread_in_decades": 8.4}, "at_400_C": {"r²SCAN+rVV10": -34.8, "HSE06+rVV10": -34.7, "rev-vdW-DF2": -37.6, "RPBE": -39.3, "spread_in_decades": 4.6}}, "landing_from_above": {"height_A": 2.78, "nearest_neighbours_A": {"N": [2.82], "B": [3.08, 3.08]}, "guest_hirshfeld_moment_muB": 0.7, "guest_bader_charge_e": 0.13, "largest_move_of_a_sheet_atom_A": 0.04, "cell_moment_muB": {"r²SCAN+rVV10": 1.0, "HSE06+rVV10": 1.0, "rev-vdW-DF2": 1.0, "RPBE": 1.0, "r²SCAN+rVV10 in VASP": 1.0}, "highest_filled_and_lowest_empty_level_from_the_upper_vacuum_eV": {"r²SCAN+rVV10": [-3.05, -2.39], "HSE06+rVV10": [-3.18, -2.21]}}, "top_of_the_path": {"height_A": 0.6, "nearest_neighbours_A": {"N": [2.11, 2.17], "B": [2.14, 2.19]}, "guest_hirshfeld_moment_muB": 0.14, "guest_bader_charge_e": 1.1, "sheet_bonds_opened": ["B–N from 1.53 to 3.45 Å", "B–N from 1.53 to 3.58 Å"], "largest_move_of_a_sheet_atom_A": 2.12, "cell_moment_muB": {"r²SCAN+rVV10": 1.0, "HSE06+rVV10": 1.0, "rev-vdW-DF2": 1.0, "RPBE": 1.0, "r²SCAN+rVV10 in VASP": 1.0}, "highest_filled_and_lowest_empty_level_from_the_upper_vacuum_eV": {"r²SCAN+rVV10": [-4.66, -3.09], "HSE06+rVV10": [-5.08, -2.91]}, "energy_of_bending_the_sheet_alone_eV": 10.32}, "path": {"about": "From above to below, in r²SCAN+rVV10. Energies count from the landing from above, and the images' include the smearing's entropy.", "steps": [{"minimum_eV": 0.0, "height_A": 2.78, "nearest_neighbours_A": {"N": [2.82], "B": [3.08, 3.08]}}, {"hop": "climbed", "top_eV": 6.39, "images_height_A": [2.78, 2.78, 2.45, 1.89, 0.6, -1.21, -2.06, -2.81, -2.78], "images_eV": [0.0, 0.0, 0.54, 4.85, 6.39, 5.11, 2.26, 0.01, 0.0], "images_cell_moment_muB": [1.0, 1.0, 1.0, 1.0, 1.0, 1.0, 1.0, 1.0, 1.0]}, {"minimum_eV": 0.0, "height_A": -2.78, "nearest_neighbours_A": {"N": [2.82], "B": [3.08, 3.08]}}], "higher_paths_tops_eV": [7.77]}, "structures": {"about": "Cartesian positions in Å, from r²SCAN+rVV10, of the guest and of 24 of the sheet's atoms about its way.", "cell": [[15.896, 0.0, 0.0], [-7.948, 13.767, 0.0], [0.0, 0.0, 14.0]], "empty": ["B 0.00 1.53 0.00", "N 1.32 0.76 0.00", "B -1.32 3.82 0.00", "N 0.00 3.06 0.00", "N -1.32 5.35 0.00", "B 1.32 -0.76 0.00", "N 2.65 -1.53 0.00", "B 2.65 1.53 0.00", "N 3.97 0.76 0.00", "B 1.32 3.82 0.00", "N 2.65 3.06 0.00", "B 3.97 -0.76 0.00", "N -3.97 0.76 0.00", "B -2.65 -3.06 0.00", "N -1.32 -3.82 0.00", "B -3.97 -0.76 0.00", "N -2.65 -1.53 0.00", "B -2.65 1.53 0.00", "N -1.32 0.76 0.00", "B -3.97 3.82 0.00", "N -2.65 3.06 0.00", "B 0.00 -3.06 0.00", "B -1.32 -0.76 0.00", "N 0.00 -1.53 0.00"], "landing_from_above": ["In -0.86 0.50 2.80", "B 0.01 1.54 0.04", "N 1.33 0.76 0.00", "B -1.32 3.83 0.00", "N 0.00 3.07 -0.01", "N -1.32 5.36 0.00", "B 1.33 -0.77 0.00", "N 2.65 -1.53 0.00", "B 2.65 1.53 0.00", "N 3.98 0.77 0.00", "B 1.33 3.83 -0.01", "N 2.65 3.06 0.00", "B 3.98 -0.76 0.00", "N -3.97 0.77 0.00", "B -2.65 -3.06 -0.01", "N -1.32 -3.83 0.00", "B -3.98 -0.77 -0.01", "N -2.66 -1.54 -0.01", "B -2.66 1.54 0.01", "N -1.33 0.77 0.03", "B -3.98 3.83 0.00", "N -2.65 3.06 0.00", "B 0.00 -3.06 0.00", "B -1.33 -0.78 0.03", "N 0.00 -1.53 0.01"], "top_of_the_path": ["In -1.02 1.69 0.96", "B 0.63 0.38 1.55", "N 1.54 0.46 0.44", "B -1.42 4.09 -0.11", "N -0.15 3.39 0.06", "N -1.40 5.55 -0.16", "B 1.46 -0.99 0.00", "N 2.75 -1.64 -0.16", "B 2.69 1.47 0.18", "N 4.00 0.75 -0.01", "B 1.22 3.93 0.06", "N 2.57 3.04 0.11", "B 4.02 -0.80 -0.09", "N -4.08 0.89 0.01", "B -2.63 -3.06 0.03", "N -1.32 -3.86 -0.06", "B -3.93 -0.70 0.11", "N -2.58 -1.54 0.22", "B -2.96 1.84 0.07", "N -0.59 -0.31 1.67", "B -4.12 4.00 -0.18", "N -2.84 3.30 -0.17", "B 0.06 -3.19 -0.14", "B -1.09 -1.15 0.58", "N 0.13 -1.73 -0.07"]}, "run_times": ["relaxation with r²SCAN+rVV10 in our DFT code (2 atoms): 4 s on 8 vCPUs (AMD EPYC).", "starting structures, relaxed by the learned potential PET-MAD-S 1.6 (72 atoms): 60 s on 4 vCPUs (AMD EPYC).", "r²SCAN+rVV10 relaxations in our DFT code, with searches for lower electronic states, 7 runs (72 to 73 atoms): 33 to 261 s each on 16 vCPUs (AMD EPYC, Intel Xeon).", "a search for resting places and paths, by the learned potential PET-MAD-S 1.6 (73 atoms): 428 s on 8 vCPUs (Intel Xeon).", "r²SCAN+rVV10 climbing elastic band in our DFT code, with a search for lower electronic states at its top, 2 runs (73 atoms): 791 to 1,187 s each on 16 vCPUs (AMD EPYC, Intel Xeon).", "single points in our DFT code, with searches for lower electronic states, by r²SCAN+rVV10, rev-vdW-DF2, RPBE, 4 runs (1 to 73 atoms): 72 to 348 s each on 16 vCPUs (AMD EPYC, AMD EPYC 9755, Intel Xeon).", "HSE06+rVV10 single point in our DFT code, started from r²SCAN+rVV10's, with searches for lower electronic states, 2 runs (73 atoms): 19 to 26 s each on one H100.", "single points in our DFT code, with searches for lower electronic states, by r²SCAN+rVV10 (72 atoms): 118 s on 16 vCPUs (Intel Xeon).", "HSE06+rVV10 single point in our DFT code, started from r²SCAN+rVV10's, with searches for lower electronic states, 2 runs (1 to 72 atoms): 25 to 37 s each on one H200.", "r²SCAN+rVV10 relaxation of the solid metal in our DFT code (1 atoms): 18 s on 8 vCPUs (AMD EPYC)."]}